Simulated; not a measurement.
{"formula": "HfZr2Ni3PdAs4", "space_group": "Pm", "property": "relaxed structure and formation energy", "method": {"name": "r²SCAN", "program": "dft", "known_error": "On compounds other than oxides and halides in our tests, it missed measured formation enthalpies by 0.06 eV per atom and volumes by 1.6% on average. Its competing phases and elements may have used any of our builds. Put on one zero, their energies agreed within 0.13 meV per atom in nine of ten, but about one magnetic run in fifty ended in another state."}, "notes": ["A learned potential took the relaxation's first steps, and DFT finished it. No distortion of lower symmetry was looked for, except any that an order of spins or orbitals brings, so the crystal may be unstable against one.", "The values with spin–orbit coupling rest on a further run, with no atom moved. All the others leave it out.", "The hull is built from a list of measured and predicted phases of these elements, in the same method. Most of those were relaxed by a learned potential and then loosely by DFT, which in a few left the potential's cell as it was.", "In our tests the cohesive energies of 22 transition metals missed by 0.4 eV per atom on average, and a compound carries its elements' errors in proportion.", "The states at the Fermi level are averaged over about 0.1 eV.", "A label such as Zr1 counts that element's sites, in the structure's order.", "The formation energy is relative to hcp Hf, ω-Zr (lower in r²SCAN than its usual form), ferromagnetic fcc Ni, fcc Pd (ferromagnetic in r²SCAN, unlike the real metal; the moments lower that metal by about 10 meV per Pd atom) and black As (not its usual form).", "Our list of phases has no other structure of this formula, so none was compared."], "values": {"formation_energy_eV_per_atom": -0.845, "energy_above_hull_meV_per_atom": 38, "cohesive_energy_eV_per_atom": 5.14, "band_gap_eV": 0.0, "states_at_fermi_level_per_eV_per_atom": 0.14, "unenhanced_sommerfeld_coefficient_mJ_per_K2_per_mol_of_atoms": 0.33, "density_g_per_cm3": 8.55, "volume_Å3_per_atom": 16.66, "magnetic_order": "none", "formation_energy_with_spin_orbit_eV_per_atom": -0.844, "band_gap_with_spin_orbit_eV": 0.0, "states_at_fermi_level_with_spin_orbit_per_eV_per_atom": 0.14, "dimensions_of_bonding": 3, "is_polar": true, "nearest_neighbours_Å": {"Ni–As": 2.39, "Pd–As": 2.46, "Zr–As": 2.6, "Hf–As": 2.71}, "neighbours": {"Hf": "5 As (2 at 2.71, 2 at 2.81 and 1 at 2.85 Å), 4 Ni (1 at 2.74, 2 at 2.81 and 1 at 3.01 Å), 2 Pd at 3.02 Å and 2 Zr at 3.41 Å [1 more As at 3.49 Å]", "Zr1": "5 As (2 at 2.74, 1 at 2.77 and 2 at 2.81 Å), 5 Ni (1 at 2.79, 2 at 2.85 and 2 at 2.93 Å), 1 Pd at 3.18 Å, 2 Zr at 3.33 and 3.49 Å and 2 Hf at 3.41 Å [1 more As at 3.56 Å]", "Zr2": "5 As (1 at 2.60, 2 at 2.69 and 2 at 2.74 Å), 5 Ni (2 at 2.94, 1 at 3.15 and 2 at 3.16 Å), 1 Pd at 2.97 Å and 2 Zr at 3.33 and 3.49 Å [1 more As at 3.69 Å]", "Ni1": "4 As (2 at 2.42, 1 at 2.55 and 1 at 2.68 Å), 4 Zr (2 at 2.93 and 2 at 2.94 Å), 2 Pd at 2.93 Å and 1 Hf at 3.01 Å [NiAs₄ tetrahedron, uneven bonds, angles 92 to 120°]", "Ni2": "4 As (2 at 2.40, 1 at 2.42 and 1 at 2.43 Å), 2 Ni at 2.64 Å, 1 Hf at 2.74 Å and 4 Zr (2 at 2.85 and 2 at 3.16 Å) [NiAs₄ tetrahedron, angles 104 to 114°]", "Ni3": "4 As (2 at 2.39, 1 at 2.42 and 1 at 2.45 Å), 2 Ni at 2.64 Å, 2 Zr at 2.79 and 3.15 Å and 2 Hf at 2.81 Å [NiAs₄ tetrahedron, angles 104 to 113°]", "Pd": "4 As (1 at 2.46, 2 at 2.52 and 1 at 2.55 Å), 2 Ni at 2.93 Å, 2 Zr at 2.97 and 3.18 Å and 2 Hf at 3.02 Å [PdAs₄ tetrahedron, angles 97 to 120°]", "As1": "4 Ni (2 at 2.39, 1 at 2.42 and 1 at 2.55 Å) and 4 Zr (2 at 2.69 and 2 at 2.81 Å)", "As2": "2 Ni at 2.43 and 2.68 Å, 2 Pd at 2.52 Å, 4 Zr at 2.74 Å and 1 Hf at 2.85 Å", "As3 and As4": "3 Ni at 2.40 to 2.45 Å, 1 Pd at 2.46 to 2.55 Å, 2 Hf at 2.71 to 2.81 Å and 1 Zr at 2.60 to 2.77 Å"}, "shortest_distances_of_other_pairs_Å": {"Hf–Hf": 3.82, "Pd–Pd": 3.82}, "lowest_mixture_of_other_formulas": [{"formula": "Zr2Ni3As3", "space_group": "Pnma", "share_of_atoms": 0.623, "formation_energy_eV_per_atom": -0.861, "structure_is_from": "OQMD"}, {"formula": "Hf3Pd4As4", "space_group": "Pm", "share_of_atoms": 0.143, "formation_energy_eV_per_atom": -0.847, "structure_is_from": "OQMD"}, {"formula": "Hf3Ni3As4", "space_group": "I-43d", "share_of_atoms": 0.13, "formation_energy_eV_per_atom": -0.851, "structure_is_from": "Alexandria"}, {"formula": "ZrAs", "space_group": "P6_3/mmc", "share_of_atoms": 0.052, "formation_energy_eV_per_atom": -1.332, "structure_is_from": "the Materials Project"}, {"formula": "HfPd3", "space_group": "P6_3/mmc", "share_of_atoms": 0.052, "formation_energy_eV_per_atom": -0.881, "structure_is_from": "the Materials Project"}], "energy_above_that_mixture_meV_per_atom": 38}, "structure": {"cell": {"a": 6.548, "b": 3.824, "c": 7.317, "beta": 90.16}, "sites": [["Hf", "1a", 0, 0, 0], ["Zr", "1b", 0.058, 0.5, 0.3817], ["Zr", "1b", 0.5456, 0.5, 0.5102], ["Ni", "1a", 0.3632, 0, 0.2522], ["Ni", "1a", 0.9046, 0, 0.6353], ["Ni", "1b", 0.1498, 0.5, 0.7536], ["Pd", "1b", 0.6691, 0.5, 0.1205], ["As", "1a", 0.2704, 0, 0.5904], ["As", "1a", 0.7648, 0, 0.3272], ["As", "1b", 0.2853, 0.5, 0.0624], ["As", "1b", 0.7787, 0.5, 0.7989]], "relaxed_in": "r²SCAN", "before_relaxation": {"source": "a calculated one from the Open Quantum Materials Database", "space_group": "Pm", "cell": {"a": 6.564, "b": 3.844, "c": 7.406, "beta": 90.07}, "sites": [["Hf", "1a", 0, 0, 0], ["Zr", "1b", 0.06, 0.5, 0.3781], ["Zr", "1b", 0.5474, 0.5, 0.5088], ["Ni", "1a", 0.3673, 0, 0.249], ["Ni", "1a", 0.9017, 0, 0.6345], ["Ni", "1b", 0.149, 0.5, 0.7528], ["Pd", "1b", 0.6694, 0.5, 0.1205], ["As", "1a", 0.27, 0, 0.5877], ["As", "1a", 0.7657, 0, 0.3262], ["As", "1b", 0.2869, 0.5, 0.0588], ["As", "1b", 0.7756, 0.5, 0.7998]]}}, "notes_on_the_results": {"notes": ["Through its 5 As, Hf shares edges with 2 Hf, 2 Zr, 4 Ni and 2 Pd, and corners with 4 Zr, 6 Ni and 2 Pd. Through its 5 As, Zr1 shares edges with 2 Hf, 4 Zr, 5 Ni and 1 Pd, and corners with 4 Zr (Zr–As–Zr 134 to 142°), 5 Ni and 3 Pd. Through its 5 As, Zr2 shares edges with 4 Zr, 5 Ni and 1 Pd, and corners with 4 Hf, 4 Zr (Zr–As–Zr 134 to 142°), 5 Ni and 3 Pd. Through its 4 As, Ni1 shares edges with 1 Hf, 4 Zr and 2 Pd, and corners with 3 Hf, 2 Zr and 8 Ni (Ni–As–Ni 105 to 128°). Through its 4 As, Ni2 shares edges with 1 Hf, 4 Zr and 2 Ni, and corners with 3 Hf, 2 Zr, 4 Ni (Ni–As–Ni 105 to 124°) and 4 Pd. Through its 4 As, Ni3 shares edges with 2 Hf, 2 Zr and 2 Ni, and corners with 6 Zr, 6 Ni (Ni–As–Ni 106 to 128°) and 2 Pd. Through its 4 As, Pd shares edges with 2 Hf, 2 Zr and 2 Ni, and corners with 2 Hf, 6 Zr, 6 Ni and 2 Pd (Pd–As–Pd 99°).", "No lower state came from starting with parallel spins.", "It has no gap, as the valence and conduction bands overlap, by at least 0.36 eV.", "With spin–orbit coupling it has no gap, as the valence and conduction bands overlap by at least 0.33 eV. Without it there is none, as they overlap by at least 0.36 eV. The two overlaps come from different k-points, so a change in them needn't all be the coupling's."]}, "run_times": {"relaxation_and_ground_state": ["The learned potential PET-OMat, first guess at the structure, which DFT may not use (11 atoms): 11 s on 4 vCPUs (Intel Xeon).", "r²SCAN single point, 2 runs (11 atoms): 21 s (168 k-points, light settings) and 27 s (48 k-points, spin-polarised) on 4 vCPUs (AMD EPYC).", "r²SCAN single point, 3 runs (11 atoms): from 14 s (168 k-points, spin-polarised, light settings) to 24 s (480 k-points) on 16 vCPUs (AMD EPYC), summing to 55 s.", "r²SCAN relaxation (11 atoms, 210 k-points, 6 steps): 28 s on 16 vCPUs (AMD EPYC).", "r²SCAN single point with band energies, 3 runs (11 atoms, 240 k-points): from 17 s (bands at 40 k-points) to 36 s (bands at 1,108 k-points) on 16 vCPUs (AMD EPYC), summing to 87 s.", "r²SCAN single point with density of states (11 atoms, 96 k-points, 768-point k-mesh for the density of states): 23 s on 16 vCPUs (AMD EPYC).", "r²SCAN+SOC single point with density of states (11 atoms, 96 k-points, 768-point k-mesh for the density of states): 89 s on 16 vCPUs (AMD EPYC).", "r²SCAN+SOC single point with band energies (11 atoms, 96 k-points, bands at 14 k-points): 32 s on 16 vCPUs (AMD EPYC).", "Together these used 88 vCPU-minutes."]}}